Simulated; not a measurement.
{"formula": "Ca2Zn2In", "space_group": "C2/m", "property": "Bader charges", "method": {"name": "r²SCAN, with Bader's analysis of the density", "program": "our DFT code", "known_error": "In our tests on over 100 crystals, our DFT code's and VASP's mean charges of an element differed by 0.01 e in the median, and by about 0.3 e at most, in perchlorates, where our DFT code's match a calculation with all the electrons."}, "notes": ["Sites are numbered by element in the order of the structure's list, and are given only where an element's atoms differ by 0.05 e or more.", "A Bader charge is not an oxidation state: in a salt it's usually smaller, and in an alloy it also counts how the atoms share the space.", "Our own script averages the atoms' charges, and gives any maximum of the density on a bond between two like atoms of a non-metal or metalloid to those atoms.", "Electrons between the atoms, as in an electride, count as an atom's unless the density has a maximum there."], "structure": {"cell": {"a": 11.401, "b": 4.513, "c": 10.923, "beta": 117.55}, "sites": [["Ca", "4i", 0.0044, 0, 0.3297], ["Ca", "4i", 0.1901, 0, 0.1064], ["Zn", "4i", 0.3738, 0, 0.4423], ["Zn", "4i", 0.4853, 0, 0.1094], ["In", "4i", 0.275, 0, 0.6438]], "relaxed_in": "r²SCAN", "starting_structure": "a calculated one from the Alexandria database"}, "values": {"mean_charges_e": {"Ca": 1.34, "Zn": -0.96, "In": -0.76}, "charges_of_unlike_sites_e": {"Zn1": -0.64, "Zn2": -1.28}, "mean_basin_volumes_Å3": {"Ca": 16.2, "Zn": 30.1, "In": 32.0}}, "ground_state": {"method": "r²SCAN", "program": "our DFT code", "energy_above_hull_meV_per_atom": 55, "magnetic_order": "none"}, "run_times": {"this_property": ["Our DFT code, r²SCAN single point with Bader charges (10 atoms, 450 k-points): 21 s on 16 vCPUs (Intel Xeon)."]}}